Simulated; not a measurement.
{"formula": "Al2SiO5", "space_group": "Pnnm", "property": "point defect", "of": {"defect": "N on O's site", "site": ["O", "4g", 0.4247, 0.6376, 0]}, "method": {"name": "HSE06 supercell at one k-point, with the atoms held where r²SCAN left them after a search in PBEsol, and corrected for its size", "program": "VASP 6.6.1, with our DFT code for the band gap and the permittivities, and pydefect 0.10.1 for the correction", "known_error": "Only two deep acceptors' levels were checked, which were 0.06 and 0.13 eV deeper than measured."}, "notes": ["Only the nearest neighbours are listed, so longer bonds may be left out.", "The remaining notes are on the crystal's structure and ground state.", "The gap in r²SCAN is typically 20 to 30% too narrow, by our tests."], "caution": "Some of these results are doubtful; see the notes after them.", "values": {"host_band_gap_eV": 6.83, "stable_charges": [2, 1, 0, -1], "transition_levels": [{"charges": "+2/+1", "above_valence_band_eV": 0.95, "below_conduction_band_eV": 5.88}, {"charges": "+1/0", "above_valence_band_eV": 1.11, "below_conduction_band_eV": 5.71}, {"charges": "0/-1", "above_valence_band_eV": 2.71, "below_conduction_band_eV": 4.12}]}, "structure": {"cell": {"a": 7.791, "b": 7.897, "c": 5.558}, "sites": [["Al", "4e", 0, 0, 0.2418], ["Al", "4g", 0.1297, 0.3612, 0], ["Si", "4g", 0.2462, 0.7484, 0], ["O", "4g", 0.0773, 0.1371, 0], ["O", "4g", 0.1029, 0.5999, 0], ["O", "4g", 0.4247, 0.6376, 0], ["O", "8h", 0.2298, 0.8666, 0.2396]], "relaxed_in": "r²SCAN", "starting_structure": "a measured one from the Crystallography Open Database"}, "ground_state": {"method": "r²SCAN", "program": "our DFT code", "energy_above_hull_meV_per_atom": 0, "magnetic_order": "none"}, "notes_on_the_results": {"notes": ["Charges from +3 to −1 were calculated, in a supercell of 64 atoms whose images lie 9.6 Å apart. There, at one mean-value k-point, away from Γ, VASP relaxed 17 defect structures with PBEsol, and then, with r²SCAN, the best at each charge that the defect held. A relaxation stops, often at its first step in the second functional, once it is predicted to gain under 4 meV more in the first or 8 meV in the second, and that gain is counted. One that runs out of steps may have up to 50 meV left. The size correction (after Kumagai and Oba) uses a static permittivity of 5.4 to 8.6 by axis. Of three sites it is on the one that is lowest at a charge of −1, by 0.05 and 0.82 eV in PBEsol. Its other charges were started only there, and on another site its levels may differ. Of the four sites that O has, only three were calculated.", "VASP then ran HSE06 on four of the defect's structures and on the perfect cell, with the atoms held. Those are the states that were stable in r²SCAN or might become so, and the hybrid hasn't tested any other charge. The valence-band top is the perfect cell's highest level, moved by r²SCAN's step from its k-point to the true top, and the gap of 6.8 eV is HSE06's by our DFT code.", "As the Fermi level rises through the gap, the defect's charge goes from +2 to +1, then 0, then −1. (+2/+1) lies 0.95 eV above the valence-band top and 5.88 eV below the conduction-band bottom. (+1/0) lies 1.11 eV above the valence-band top and 5.71 eV below the conduction-band bottom. (0/−1) lies 2.71 eV above the valence-band top and 4.12 eV below the conduction-band bottom.", "Counting from the valence-band top, the study from r²SCAN's energies, in the same gap, has (+2/0) at 0.99 eV; (0/−1) at 2.81 eV.", "At a charge of −1, it has 1 Si at 1.63 Å and 2 Al at 1.84 Å, where O had 1 Si at 1.64 Å and 2 Al at 1.89 Å. At a charge of 0, with one unpaired electron and 82% of the atoms' spin on one N, it has 1 Si at 1.71 Å and 2 Al at 1.92 Å, where O had 1 Si at 1.64 Å and 2 Al at 1.89 Å. At a charge of +1, it has 1 O at 1.60 Å, 1 Si at 1.79 Å and 2 Al at 1.98 Å, where O had 1 Si at 1.64 Å and 2 Al at 1.89 Å, and lies 0.3 Å off the site. At a charge of +2, with one unpaired electron and 63% of the atoms' spin on one N, it has 1 O at 1.42 Å, where O had 1 Si at 1.64 Å and 2 Al at 1.89 Å (of which 2 Al are now 2.15 Å away and 1 Si is now 1.86 Å away), and lies 0.4 Å off the site, and one O atom has moved 0.8 Å towards the defect's site.", "The charge +1 is stable by only 0.08 eV, which is within this method's error, so it may not be stable at all. In the study in r²SCAN, the last hole at a charge of +2 and +1 is bound hardly more deeply, if at all, than one that traps itself in the perfect crystal, which gains 1.17 eV with its self-interaction avoided. So it may belong or pass to the host, and those charges may not be stable. HSE06 often makes so wide a gap too narrow, by a few tenths of an eV or, in the widest, by over 2 eV, so levels may lie further from one edge or both than is given, and one just inside the true gap may be missed.", "Another form of this crystal is 2 meV per atom lower, so this one may be unstable to a distortion that this supercell can't hold."]}, "run_times": {"this_property": ["Our DFT code, r²SCAN single point (32 atoms, 24 k-points): 11 s on 4 vCPUs (AMD EPYC).", "Our DFT code, HSE06 single point (32 atoms, 16 k-points): 43 s on 16 vCPUs (AMD EPYC).", "Our DFT code, r²SCAN single point with band energies (32 atoms, 54 k-points, bands at 4 k-points): 16 s on 4 vCPUs (AMD EPYC).", "Our DFT code, r²SCAN DFPT Γ-point phonons, permittivity and Born charges with their ground state (32 atoms, 24 k-points, further k-points of its own for the field's response): 50 s on 16 vCPUs (AMD EPYC).", "pydefect, finite-size charge corrections, 21 runs: 2 to 3 s each on 4 vCPUs (AMD EPYC), summing to 49 s.", "Its runs, timed or not, include those on the perfect crystal, and the semilocal search for the defect's structures."]}}